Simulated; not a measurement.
{"formula": "Ca4AgAu2", "space_group": "Cm", "property": "orbital make-up of the electronic states", "method": {"name": "r²SCAN, with Löwdin's projections of the states", "program": "our DFT code", "known_error": "In our tests on 61 crystals, our DFT code and VASP agreed within 0.05 eV on a centre and 1 point on a share nine times in ten, but another choice of orbitals often changes a share by 10 to 60% of itself, and typically moves a centre by 0.1 eV, or by 0.3 for an early metal's d and 0.7 for a metal's p."}, "notes": ["Our DFT code projects the states on free atoms' orbitals, made orthogonal by Löwdin's method, and our own script averages over energy, so counts and shares are approximate.", "A shell's centre is the mean energy of the middle 80% of its filled states, over all its element's atoms, and its marks are the means around their 10% and 90% points. Its count includes its share of the bonds, so a formally empty shell has one too.", "Energies are from the Fermi level, and states are counted down to −12 eV. A shell may have gaps between its marks, so its centre is a mean and needn't be a level. Weight in a distant band can pull a mark far out, and the centre too.", "Densities of states are of both spins, and are converged to about 5%, except beside narrow peaks and in dips. Those at the Fermi level are averaged over about 0.1 eV, so beside a steep edge they take in its tail.", "The empty d shell of Ca is projected on for the shares, and not for the counts.", "The d shell of Ca is wide enough to take in part of the neighbours' states, so its weight at the Fermi level can be too high.", "These states are calculated without spin–orbit coupling, which would split Au 5d."], "caution": "Some of these results are doubtful; see the notes after them.", "values": {"filled_shells": {"Ag 4d": {"electrons_per_atom": 9.9, "centre_eV": -5.15, "lower_mark_eV": -5.6, "upper_mark_eV": -4.5}, "Au 5d": {"electrons_per_atom": 9.8, "centre_eV": -4.88, "lower_mark_eV": -5.6, "upper_mark_eV": -4.2}}, "states_at_the_fermi_level_per_eV_per_atom": 0.56, "mean_states_per_eV_per_atom_in_ranges_from_the_fermi_level": {"−1.5 to 0 eV": 0.43, "−0.3 to 0 eV": 0.52, "0 to 0.3 eV": 0.62, "0 to 1.5 eV": 0.74}, "shares_at_the_fermi_level_percent": {"Ca 3d": 49, "Au 5d": 2, "Ag 4d": 1, "the rest": 49}, "states_at_the_fermi_level_per_eV_per_atom_of_its_element": {"Ca 3d": 0.48, "Ag 4d": 0.022, "Au 5d": 0.033}}, "structure": {"cell": {"a": 11.74, "b": 9.154, "c": 7.952, "beta": 109.73}, "sites": [["Ca", "2a", 0, 0, 0], ["Ca", "2a", -0.001, 0, 0.4902], ["Ca", "2a", 0.4927, 0, 0.4879], ["Ca", "2a", 0.494, 0, 0.9967], ["Ca", "4b", 0.2185, 0.2441, 0.3551], ["Ca", "4b", 0.2277, 0.2437, 0.855], ["Ag", "2a", 0.7768, 0, 0.1298], ["Ag", "2a", 0.7815, 0, 0.6374], ["Au", "2a", 0.2733, 0, 0.1283], ["Au", "2a", 0.2821, 0, 0.6363], ["Au", "4b", 0.4392, 0.2522, 0.2162]], "relaxed_in": "r²SCAN", "starting_structure": "a calculated one from the Alexandria database"}, "ground_state": {"method": "r²SCAN", "program": "our DFT code", "energy_above_hull_meV_per_atom": 47, "magnetic_order": "none"}, "notes_on_the_results": {"notes": ["Within 1.5 eV of the Fermi level the density of states, per eV and atom and averaged over about 0.1 eV, is highest (0.94) at +1.00 eV. Within 1.5 eV of the Fermi level it is lowest (0.30) at −0.65 eV.", "The rest of the states lies in shells that aren't named, such as most elements' outer s, or in no orbital, as between the atoms. At the Fermi level it is so large that the named shells are a poor description. Most metals' empty p shells aren't projected on, so their neighbours' counts and shares take in part of that weight."]}, "run_times": {"this_property": ["Our DFT code, r²SCAN single point with density of states, 2 runs (14 atoms, 5×5×5 k-mesh, 900-point k-mesh for the density of states): 3.5 to 3.9 min each on 16 vCPUs (Intel Xeon).", "Of these, the runs added for the analysis of the shells (methods run: r²SCAN) used 63 vCPU-minutes.", "Of these, the runs added for the analysis of the Fermi level (methods run: r²SCAN) used 55 vCPU-minutes.", "A calculation may also rest on runs that weren't added for it."]}}